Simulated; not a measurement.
{"formula": "BiSc6S4", "space_group": "Cmcm", "property": "surface energy and work function", "of": {"face": "(1 3 0)", "termination": "half a plane of Bi, with Sc at 0.17 Å beneath it as cut"}, "method": {"name": "r²SCAN on a slab", "program": "dft", "known_error": "In our r²SCAN tests, work functions were 0.2 eV too low on average and up to 0.7 (37 faces of 16 crystals), and five elements' mean surface energies within 21% of measurement; compounds' are untested."}, "notes": ["The surface stress is rough: in our test on one face of a metal, it went from 0.8 to 1.9 N/m with the mesh and the thickness.", "The cut leaves half of one plane on each side, and a face that ends in a whole plane can have very different values.", "The slab is bare and stoichiometric. A learned potential (PET-OMat) chose its cut and starting positions, from which r²SCAN relaxed it. A reconstruction may have been missed, and no other thickness was tried.", "The values leave out spin–orbit coupling."], "structure": {"cell": {"a": 3.808, "b": 12.109, "c": 18.783}, "sites": [["Bi", "4c", 0, 0.1655, 0.25], ["Sc", "4a", 0, 0, 0], ["Sc", "4c", 0, 0.8523, 0.25], ["Sc", "8f", 0, 0.274, 0.0825], ["Sc", "8f", 0, 0.4644, 0.6578], ["S", "8f", 0, 0.0942, 0.6218], ["S", "8f", 0, 0.3625, 0.5414]], "relaxed_in": "r²SCAN", "starting_structure": "a calculated one from the Alexandria database", "slab": {"atoms": 88, "thickness_A": 11.1, "surface_cell": {"a": 8.32, "b": 18.78, "gamma": 90.0}}}, "values": {"surface_energy_J_per_m2": 0.69, "work_function_eV": 3.1, "tensile_surface_stress_averaged_over_directions_N_per_m": 1.7, "outer_atoms_move_out_from_slab_middle_A": {"Bi": 0.28}}, "ground_state": {"method": "r²SCAN", "program": "dft", "energy_above_hull_meV_per_atom": 17, "magnetic_order": "none"}, "notes_on_the_results": {"notes": ["The cut breaks 14.1 Sc–Sc (3.40 to 3.68 Å), 10.2 Sc–S (2.56 to 2.65 Å) and 3.8 Bi–Sc (2.96 to 3.02 Å) bonds per nm², for the two new faces together."]}, "run_times": {"this_property": ["The learned potential PET-OMat, first guess at the structure, which DFT may not use (22 atoms): 12 s on 4 vCPUs (AMD EPYC).", "The learned potential PET-OMat, screening and relaxations of candidate slabs, 4 runs: from 17 s (at most 112 atoms) to 5.4 min (at most 112 atoms, 13 faces) on 16 vCPUs (AMD EPYC), summing to 8.4 min.", "r²SCAN relaxation in a fixed cell, 4 runs (cell with vacuum): from 70 s (44 atoms, 30 k-points, 5 steps) to 2.8 min (132 atoms, 6 k-points, 6 steps) on 16 vCPUs (AMD EPYC), summing to 7.1 min.", "r²SCAN single point, 8 runs: from 34 s (22 atoms, 504 k-points) to 1.8 min (44 atoms, 72 k-points, cell with vacuum) on 16 vCPUs (AMD EPYC), summing to 11 min.", "Together these used 7.1 vCPU-hours.", "These runs were for 4 cuts of its faces together."]}}